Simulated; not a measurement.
{"formula": "MgFeIr2", "space_group": "P4/mmm", "property": "magnetic ground state among collinear orders", "method": {"name": "r²SCAN", "program": "dft", "known_error": "On metals of V to Ni other than oxides and halides in our tests, it told rightly whether a magnet has a net moment or is an antiferromagnet in 82 of 96, made strong magnets' net moments 14% too large on average, and gave moments to 13 of 22 that have no magnetic order. Its competing phases and elements may have used any of our builds. Put on one zero, their energies agreed within 0.13 meV per atom in nine of ten, but about one magnetic run in fifty ended in another state."}, "notes": ["The moments are spins alone, and a site's is that within a sphere whose radius is about 0.4 of its atom's shortest bond.", "The values with spin–orbit coupling rest on a further run, with no atom moved and the spins started along c. All the others leave it out.", "The polarisation is averaged over about 0.1 eV.", "Moments that are too large can reverse the polarisation's sign, as they do in iron.", "r²SCAN puts the magnetic metals Cr, Fe and Co too low in energy beside many of their compounds, so one that has been made can seem unstable, most of all where that element is among its competing phases.", "In our tests r²SCAN made most magnetic metals' net moments too large, a few by over half. A weak moment can be several times too large, and even a large one may not be real."], "caution": "Some of these results are doubtful; see the notes after them.", "structure": {"cell": {"a": 3.029, "c": 6.154}, "sites": [["Mg", "1a", 0, 0, 0], ["Fe", "1b", 0, 0, 0.5], ["Ir", "2h", 0.5, 0.5, 0.2656]], "relaxed_in": "r²SCAN", "starting_structure": "a calculated one from the Alexandria database"}, "values": {"magnetic_order": "ferromagnetic", "kind_of_order_is_decided_in_this_method": true, "net_moment_μB_per_formula_unit": 4.28, "magnetisation_T": 0.88, "site_moments_μB": {"Fe": 3.41, "Ir": 0.49}, "spin_polarisation_at_fermi_level_percent": 59, "with_spin_orbit": {"sizes_of_spin_moments_μB": {"Fe": 3.39, "Ir": 0.48}, "net_spin_moment_μB_per_formula_unit": 4.25}, "without_it_on_the_same_k_points": {"sizes_of_spin_moments_μB": {"Fe": 3.41, "Ir": 0.49}, "net_spin_moment_μB_per_formula_unit": 4.29}, "list_of_orders": [{"order": "parallel spins", "energy_meV_per_magnetic_atom": 0}, {"order": "spins opposed in none of the Fe–Fe pairs at 3.03 Å, none at 4.28 Å and half at 6.15 Å", "energy_meV_per_magnetic_atom": 18.1}, {"order": "spins opposed in none of the Fe–Fe pairs at 3.03 Å, none at 4.28 Å and all at 6.15 Å", "energy_meV_per_magnetic_atom": 66}, {"order": "spins opposed in half of the Fe–Fe pairs at 3.03 Å, half at 4.28 Å and all at 6.15 Å", "energy_meV_per_magnetic_atom": 97}, {"order": "spins opposed in all of the Fe–Fe pairs at 3.03 Å, none at 4.28 Å and none at 6.15 Å", "energy_meV_per_magnetic_atom": 173}]}, "ground_state": {"method": "r²SCAN", "program": "dft", "energy_above_hull_meV_per_atom": 5}, "notes_on_the_results": {"notes": ["By their coarse meshes of k-points, the list's energies can be several meV off.", "The crystal's relaxation moved far from the starting structure.", "This is the lowest state found from 14 collinear starts. The list's distances and energies, per Fe, are from rougher runs with fewer k-points, on the structure relaxed from parallel spins. With the two compared states relaxed and with the full k-points, the best other state lies 10.1 meV per Fe higher. The best other state turns over less often than the simplest orders do, as with two layers up and two down, or unevenly, as with one spin in four. Against parallel spins, the lowest of the simplest lies at +61 meV per Fe with the full k-points. The list leaves out further states, from +146 up."]}}